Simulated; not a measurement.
{"formula": "BiGa2SbO8", "space_group": "Cmmm", "property": "refractive index and optical absorption", "method": {"name": "r²SCAN by independent particles, moved to HSE06's gap, without excitons, local fields, phonons or spin–orbit coupling", "program": "dft", "known_error": "In our tests on 54 crystals with direct gaps over 1.2 eV, it missed the refractive index measured below the gap by 3% on average, while Abbe numbers were about a quarter too high, and absorption near the edge was often only half the measured."}, "notes": ["The onsets share the error of HSE06's gap. In our tests on 31 oxides and halides of Zn, Cd, Ga, In, Ge, Sn or Sb, HSE06's gap was nearly always narrower than the measured one, by 0.55 eV on average."], "caution": "Some of these results are doubtful; see the notes after them.", "values": {"refractive_index_at_long_wavelengths": 2.13, "electronic_permittivity": 4.53, "refractive_index_at_589_nm": 2.26, "refractive_index_at_589_nm_by_polarisation": {"along a": 2.37, "along b": 2.2, "along c": 2.21}, "birefringence_at_long_wavelengths": 0.167, "birefringence_at_589_nm": 0.17, "abbe_number": null, "onset_of_direct_absorption_at_1_per_μm_eV": 2.32, "onset_above_band_gap_eV": 0.67, "onset_of_direct_absorption_at_10_per_μm_eV": 3.52, "direct_absorption_at_589_nm_per_μm": 0.073, "efficiency_of_an_ideal_solar_cell_0.5_μm_thick_by_direct_absorption_percent": 11.0}, "structure": {"cell": {"a": 6.463, "b": 6.634, "c": 6.288}, "sites": [["Bi", "2a", 0, 0, 0], ["Ga", "4l", 0, 0.5, 0.2572], ["Sb", "2d", 0, 0, 0.5], ["O", "4g", 0.3171, 0, 0], ["O", "4h", 0.305, 0, 0.5], ["O", "8n", 0, 0.1999, 0.2624]], "relaxed_in": "r²SCAN", "starting_structure": "a calculated one from the Alexandria database"}, "ground_state": {"method": "r²SCAN", "program": "dft", "energy_above_hull_meV_per_atom": 60, "magnetic_order": "none"}, "notes_on_the_results": {"notes": ["Every transition is moved up by 1.06 eV, which makes the least direct gap 1.64 eV, as in HSE06. That is also its band gap.", "The transition across r²SCAN's least direct gap, at Γ, is forbidden or nearly so: its Kane energy 2|p|²/m is under 0.01 eV. The first transition at that point whose mean Kane energy is 1 eV or more lies 0.63 eV higher.", "Direct absorption that is under 1 per μm, but can still matter in a thick piece, begins at the least direct gap of 1.64 eV.", "Some polarisation reaches 1 per μm at 2.27 eV, and at 2.99 eV all of them do, a spread of 0.71 eV. By axis, it is first reached at 2.52 eV along a, 2.27 eV along b and 2.99 eV along c.", "Up to 9 eV, the mean ε₂, smoothed by 0.1 eV, has peaks of 3.3 at 4.4 eV and 3.0 at 7.1 eV.", "Light of 589 nm lies above the direct gap, so the index there is the real part of a complex one, which we haven't tested and which can change fast with the wavelength. The mean index rises by 0.1575 from 656 to 486 nm, for an Abbe number of 8.0, which doesn't count, since the crystal absorbs at or near those wavelengths.", "Sunlight (AM1.5G) offers 24.3 mA/cm² above the band gap of 1.64 eV, of which a film 500 nm thick on a mirror, with no reflection at its front, absorbs 9.1. With only the radiative loss of a perfect absorber with that gap, a film's efficiency would be 11.0%. That is as uncertain as the absorption near the edge.", "The shift exceeds the gap that it corrects, so the strength of the absorption near the edge is uncertain. If p, d or f levels of Bi and Sb form a band edge, spin–orbit coupling mixes them, which can brighten a weak or forbidden transition, though not one that parity forbids, and can shrink the spread between polarisations.", "The remaining notes are on the crystal's structure and ground state.", "At its size, the gap in r²SCAN is typically 20 to 40% too narrow, by our tests, and can be under half the real one."]}, "run_times": {"this_property": ["HSE06 single point with band energies (12 atoms, 108 k-points, bands at 2 k-points): 17 s on 16 vCPUs (AMD EPYC).", "r²SCAN single point with independent-particle optics (12 atoms, 256 k-points, 84 bands, k·p interpolation between the k-points): 52 s on 4 vCPUs (AMD EPYC).", "r²SCAN single point with independent-particle optics (12 atoms, 256 k-points, 1 k-point for the optics, 16 empty bands): 20 s on 4 vCPUs (AMD EPYC).", "Together these used 9.3 vCPU-minutes."]}}